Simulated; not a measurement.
{"material": "amorphous Ta₆₆Ge₂₉Nb₅ oxide", "family": "optical oxide films and glasses", "design": {"base": "Ta", "second": "Nb", "second_percent": 5, "third": "Ge", "third_percent": 29, "fourth": null, "fourth_percent": 0}, "nominal_atomic_percent": {"Ge": 8.64, "Nb": 1.49, "O": 70.19, "Ta": 19.67}, "method": "One cell of this glass, which learned potentials quenched from the melt and DFT then relaxed. One cell's values scatter about the glass's. Springs kept the hot anions from pairing. So fast a quench leaves more disorder than a real glass has, and the composition may really crystallise or unmix. VASP then calculated the cells in r²SCAN+rVV10 at one k-point, without spin. A cell counts as relaxed if no force is over 0.15 eV/Å. A learned potential proposes how the ions follow a strain or a field, and directions in which it slides are pinned. That can leave one cell's modulus a fifth too high. The moduli are Voigt's averages, an upper bound. Neighbours are counted within 1.32 times the cation's usual distance to its three nearest anions, and their means are over the cations. The mean bond length averages each kind of bond's median. The formation energy is from the elements' crystals and molecules, whose runs had their own cutoff and k-meshes, with no correction. The electrons' responses are plain r²SCAN's. The spectrum is of independent electrons on a finer mesh, with the empty bands raised by HSE06's shift. Tauc's line is fitted where α is 30,000 to 200,000 per cm, and no gap is given where it ends well below the cells' lowest transitions. The index is at 633 nm, from ε∞ in a finite field, with that spectrum's dispersion.", "check_against_measurements": {"summary": "Against measurements on dense films and bulk glasses of oxides and oxynitrides, this method's mean error, and its root-mean-square error in a change, were: density 1% low and 5% (45 cases); Young's modulus 18% low and 21% (29 cases); index 1% high and 3% (34 cases); dielectric constant κ 3% low and 37% (76 cases); Tauc gap 13% low and 23% (31 cases, and 1 with no value). Over amorphous materials of all sorts, they were 1% high and 2% for 50 bond lengths, and 1% high and 13% for 53 coordination numbers. No formation energy or thermal conductivity was compared.", "properties": {"density": {"bar": "met", "least_change_taken_as_resolved": "12%"}, "Young's modulus": {"bar": "missed, with an error in a change of 21% (23% among films), against a bar of 11% and 64% for predicting no change", "least_change_taken_as_resolved": "26%"}, "refractive index": {"bar": "missed, with an error in a change of 4.1% among films, against a bar of 3.5% and 19% for predicting no change", "least_change_taken_as_resolved": "7%"}, "dielectric constant κ": {"bar": "missed, with an error in a change of 37% (45% among films), against a bar of 15% and 90% for predicting no change", "least_change_taken_as_resolved": "57%"}, "Tauc gap": {"bar": "missed, with an error in a change of 23%, against a bar of 9% and 39% for predicting no change", "least_change_taken_as_resolved": "26%"}, "mean bond length": {"bar": "missed, with an error in a change of 2.7% among films, against a bar of 2% and 22% for predicting no change", "least_change_taken_as_resolved": "4%"}, "mean coordination number": {"bar": "missed, with an error in a change of 13% (15% among films), against a bar of 10% and 69% for predicting no change", "least_change_taken_as_resolved": "17%"}}}, "atoms_in_the_cell": {"Ge": 8, "Nb": 2, "O": 71, "Ta": 20}, "density_g_per_cm3": 6.377, "youngs_modulus_gpa": 78.509, "mean_coordination": 5.233, "mean_bond_length_angstrom": 1.91, "formation_energy_ev_per_atom": -2.705, "static_dielectric_constant": 14.89, "refractive_index": 1.993, "tauc_gap_ev": 4.783, "bulk_modulus_gpa": 63.117, "shear_modulus_gpa": 30.367, "electronic_dielectric_constant": 3.824, "hse06_gap_between_levels_at_gamma_ev": 4.635, "failures": [], "structure_from_the_learned_potential": {"cubic_cell_side_angstrom": 11.353, "positions_angstrom": {"Ge": [[7.483, 1.902, 7.898], [2.059, 5.354, 11.27], [4.285, 3.985, 4.13], [4.826, 3.432, 8.726], [2.792, 1.976, 6.385], [7.412, 3.382, 1.368], [7.989, 9.275, 0.804], [5.264, 4.723, 11.312]], "Nb": [[10.229, 3.434, 2.648], [5.733, 11.217, 5.561]], "O": [[3.155, 7.441, 4.744], [5.209, 3.103, 10.473], [8.349, 3.106, 2.816], [8.224, 7.416, 6.677], [8.733, 5.725, 9.165], [2.342, 1.289, 10.446], [9.818, 7.417, 3.404], [3.342, 5.157, 3.252], [8.018, 7.584, 0.301], [10.713, 3.116, 0.9], [5.351, 9.87, 6.98], [2.929, 9.993, 9.701], [10.446, 7.481, 8.533], [11.076, 4.926, 3.274], [6.107, 5.816, 7.446], [11.216, 2.135, 9.417], [10.922, 0.857, 6.695], [7.546, 1.352, 9.57], [0.622, 10.71, 2.421], [11.24, 0.451, 0.128], [2.71, 8.218, 1.261], [3.642, 2.304, 8.101], [4.723, 0.362, 0.667], [6.08, 4.508, 1.507], [3.268, 0.395, 3.019], [8.484, 5.035, 6.172], [4.667, 2.796, 2.891], [6.91, 9.18, 2.231], [4.802, 7.521, 2.851], [1.663, 1.99, 1.608], [6.49, 8.165, 8.622], [3.872, 7.529, 7.654], [4.786, 9.638, 4.538], [0.309, 10.059, 8.007], [9.017, 2.511, 7.467], [2.268, 0.453, 7.487], [3.727, 5.347, 0.488], [1.523, 3.857, 10.68], [1.79, 6.731, 10.211], [10.861, 6.768, 6.084], [6.11, 0.39, 3.692], [5.088, 0.441, 9.377], [9.491, 9.596, 10.735], [1.304, 2.813, 6.908], [0.593, 9.239, 10.538], [6.266, 3.161, 7.782], [4.179, 5.022, 8.985], [10.76, 4.506, 7.663], [2.364, 9.605, 6.193], [7.016, 10.383, 11.158], [7.298, 6.86, 4.037], [8.143, 3.958, 11.24], [4.302, 0.962, 5.853], [11.178, 8.253, 1.422], [11.143, 9.681, 5.157], [3.23, 3.328, 5.312], [4.231, 7.769, 10.29], [1.08, 7.301, 3.479], [5.738, 4.633, 4.828], [8.819, 9.723, 8.039], [6.26, 5.869, 10.427], [6.73, 1.752, 1.118], [1.68, 0.821, 5.059], [7.276, 9.647, 5.233], [10.474, 6.253, 11.237], [9.183, 5.412, 1.698], [11.106, 1.996, 3.48], [1.37, 5.852, 1.465], [5.739, 7.607, 5.725], [9.251, 10.159, 1.708], [7.034, 0.647, 6.731]], "Ta": [[2.529, 8.375, 10.775], [5.197, 6.776, 8.882], [7.338, 8.992, 7.122], [3.006, 6.95, 2.891], [11.08, 7.847, 4.627], [6.844, 5.897, 5.71], [6.27, 8.41, 3.793], [3.218, 0.372, 9.148], [10.916, 10.022, 0.818], [4.896, 1.017, 2.427], [8.631, 5.861, 11.084], [10.945, 2.558, 7.648], [0.731, 2.145, 11.188], [6.295, 0.681, 10.843], [10.425, 9.184, 9.099], [3.913, 8.559, 6.074], [10.835, 6.437, 1.866], [9.62, 5.936, 7.465], [1.363, 0.891, 3.096], [0.798, 10.822, 6.337]]}}, "structure_relaxed_by_dft": {"cubic_cell_side_angstrom": 11.287, "positions_angstrom": {"Ge": [[7.447, 1.856, 7.81], [2.034, 5.356, 11.188], [4.263, 3.948, 4.082], [4.803, 3.417, 8.669], [2.761, 1.957, 6.328], [7.382, 3.349, 1.404], [7.955, 9.228, 0.765], [5.23, 4.685, 11.267]], "Nb": [[10.17, 3.42, 2.719], [5.698, 11.141, 5.474]], "O": [[3.145, 7.34, 4.707], [5.201, 3.061, 10.415], [8.292, 3.041, 2.862], [8.16, 7.389, 6.632], [8.665, 5.688, 9.114], [2.314, 1.283, 10.394], [9.725, 7.366, 3.422], [3.298, 5.094, 3.204], [7.972, 7.516, 0.316], [10.691, 3.144, 0.976], [5.296, 9.797, 6.921], [2.946, 9.94, 9.596], [10.388, 7.443, 8.54], [11.025, 4.927, 3.322], [6.079, 5.782, 7.412], [11.103, 2.119, 9.383], [10.826, 0.851, 6.671], [7.568, 1.338, 9.488], [0.654, 10.623, 2.433], [11.127, 0.489, 0.167], [2.669, 8.218, 1.256], [3.577, 2.324, 8.052], [4.673, 0.352, 0.59], [6.053, 4.49, 1.534], [3.284, 0.332, 3.003], [8.477, 5.007, 6.115], [4.628, 2.759, 2.834], [6.86, 9.129, 2.185], [4.768, 7.46, 2.785], [1.702, 1.982, 1.596], [6.482, 8.143, 8.587], [3.849, 7.479, 7.638], [4.738, 9.586, 4.493], [0.336, 9.99, 7.973], [8.939, 2.548, 7.337], [2.259, 0.434, 7.426], [3.697, 5.333, 0.504], [1.497, 3.862, 10.587], [1.77, 6.737, 10.13], [10.826, 6.772, 6.088], [6.118, 0.371, 3.632], [5.097, 0.496, 9.246], [9.408, 9.524, 10.708], [1.272, 2.807, 6.858], [0.585, 9.249, 10.514], [6.206, 3.095, 7.676], [4.154, 5.003, 8.978], [10.722, 4.51, 7.667], [2.302, 9.5, 6.112], [6.953, 10.307, 11.044], [7.253, 6.784, 3.975], [8.099, 3.88, 11.183], [4.302, 0.974, 5.819], [11.046, 8.197, 1.424], [11.009, 9.684, 5.097], [3.186, 3.307, 5.252], [4.241, 7.732, 10.275], [1.07, 7.294, 3.455], [5.727, 4.558, 4.794], [8.787, 9.701, 7.995], [6.252, 5.818, 10.381], [6.691, 1.719, 1.122], [1.705, 0.822, 5.045], [7.23, 9.562, 5.166], [10.424, 6.16, 11.198], [9.095, 5.343, 1.736], [11.091, 1.988, 3.498], [1.372, 5.839, 1.472], [5.686, 7.541, 5.661], [9.168, 10.162, 1.715], [7.041, 0.532, 6.698]], "Ta": [[2.529, 8.369, 10.7], [5.193, 6.753, 8.855], [7.292, 8.992, 7.078], [2.971, 6.893, 2.838], [11.008, 7.84, 4.612], [6.824, 5.851, 5.669], [6.227, 8.34, 3.741], [3.217, 0.407, 9.079], [10.848, 9.995, 0.867], [4.89, 0.987, 2.361], [8.566, 5.79, 11.029], [10.86, 2.561, 7.61], [0.719, 2.158, 11.137], [6.276, 0.697, 10.747], [10.36, 9.154, 9.073], [3.878, 8.477, 6.037], [10.75, 6.386, 1.889], [9.579, 5.93, 7.428], [1.401, 0.883, 3.081], [0.773, 10.757, 6.298]]}}, "run_times": ["melt and quench on the learned potential PET-MAD-S 1.6 (with VASP's single points, to correct its pressure), 6 runs (97 to 101 atoms): 6,169 to 7,668 s each on 4 vCPUs (AMD EPYC).", "r²SCAN+rVV10 relaxation in VASP, 6 runs (97 to 101 atoms): 475 to 3,402 s each on 16 vCPUs (AMD EPYC).", "r²SCAN response to a field in VASP, 4 runs (97 to 101 atoms): 1,299 to 3,946 s each on 16 vCPUs (AMD EPYC, Intel Xeon).", "r²SCAN+rVV10 force constants in VASP, 4 runs (97 to 101 atoms): 930 to 1,409 s each on 16 vCPUs (AMD EPYC, Intel Xeon).", "r²SCAN+rVV10 elastic constants in VASP, 6 runs (97 to 101 atoms): 1,668 to 3,182 s each on 16 vCPUs (AMD EPYC, Intel Xeon).", "HSE06 levels in VASP, 4 runs (97 to 101 atoms): 315 to 397 s each on 16 vCPUs (AMD EPYC).", "r²SCAN optical spectrum in VASP, 4 runs (97 to 101 atoms): 677 to 929 s each on 16 vCPUs (AMD EPYC, Intel Xeon)."]}